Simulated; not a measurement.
{"material": "amorphous Ti₀.₆Zr₀.₄O₂ on 3C-SiC", "family": "amorphous insulators on silicon, germanium and other cubic channels", "design": {"channel": "3C-SiC", "host": "Ti", "guest": "Zr", "share": 0.4, "nitrogen": 0}, "what": "one cell of amorphous Ti₀.₆Zr₀.₄O₂", "formula": "Ti21Zr14O70", "method": "Quenched from the melt with the learned potential PET-MAD, which also gave the vibrations, and relaxed with its cell in r²SCAN (our DFT code). The gap with vibrations is from one snapshot, so its difference from the gap at rest is noisy. A gap is at Γ. It passes over one filled level for every 20 anions, and up to as many empty ones that are spread over fewer than ten atoms. The optical permittivity is from r²SCAN in VASP.", "check_against_measurements": {"summary": "This method failed its check, against internal photoemission from one group on 12 channels and photoemission from seven groups on silicon. Between channels, a change in the insulator's conduction edge over the channel's valence edge was 0.68 eV off (root mean square), where 0.5 was allowed and predicting no change gives 0.70. A change of insulator was 0.69 eV off for electrons, against 0.64, and 0.87 for holes, against 0.92. Without silica, both were about twice as far off as predicting no change. Against internal photoemission, the conduction edges of insulators other than silica lay 0.5 eV too low on silicon, on average, and 0.5 eV too high on germanium. Barriers for holes were 0.7 eV too high on average, and Al₂O₃'s and HfO₂'s on silicon 0.9 to 2.3 eV too high. Nine of the alloy channels weren't compared, SiGe among them. The channel's gap, which the barrier for electrons subtracts, is unchecked, as are the density, the permittivity and the bonds.", "properties": {}}, "caveats": ["By our own rule, a cell is partly crystallised if its cations' strongest Bragg peak is over half a perfect crystal's. Glassy ones have 0.15 to 0.4 of it, and some lie between.", "The hybrid's gaps of these glasses can miss those of real films by about 2 eV either way. Silica's is 9.9 eV against a measured 8.9 (Afanas'ev and Stesmans, 2000)."], "quench_ps": 13.8, "partly_crystallised": false, "density_g_cm3": 3.818, "optical_permittivity_zz": 4.374, "gap_ev": {"r2scan": 3.644, "hse06": 4.759, "dielectric_dependent_pbe0": 5.317, "dielectric_dependent_pbe0_with_vibrations": 4.973}, "cations": {"Ti": {"anions_around": 5.095, "median_bond_angstrom": 1.894}, "Zr": {"anions_around": 6.286, "median_bond_angstrom": 2.112}}, "largest_force_left_ev_angstrom": 0.036, "structure_from_learned_potential": {"lattice_angstrom": [[11.4, 0.0, 0.0], [0.0, 11.4, 0.0], [0.0, 0.0, 11.4]], "sites_fractional": [["Ti", 0.4994, 0.7499, 0.4444], ["O", 0.7329, 0.8922, 0.6844], ["O", 0.7443, 0.1253, 0.0449], ["Ti", 0.4098, 0.2006, 0.3857], ["O", 0.152, 0.9784, 0.185], ["O", 0.8695, 0.3535, 0.2358], ["O", 0.8913, 0.294, 0.7328], ["O", 0.0055, 0.8679, 0.6312], ["O", 0.6186, 0.8551, 0.4808], ["O", 0.0607, 0.2294, 0.1383], ["O", 0.5358, 0.4857, 0.7713], ["O", 0.925, 0.2904, 0.4719], ["O", 0.3295, 0.06, 0.3216], ["O", 0.182, 0.4113, 0.4806], ["Zr", 0.5555, 0.6442, 0.8824], ["Ti", 0.8844, 0.9132, 0.7307], ["Zr", 0.5454, 0.4924, 0.3232], ["O", 0.5227, 0.8342, 0.8241], ["Ti", 0.7969, 0.3119, 0.3684], ["Zr", 0.6929, 0.0081, 0.4109], ["O", 0.0536, 0.1463, 0.584], ["Ti", 0.4329, 0.8982, 0.9603], ["Ti", 0.1961, 0.7041, 0.9712], ["O", 0.4821, 0.2109, 0.2389], ["O", 0.8825, 0.0743, 0.735], ["O", 0.8316, 0.3214, 0.0011], ["O", 0.2295, 0.1691, 0.7522], ["Zr", 0.6348, 0.5013, 0.6189], ["O", 0.3106, 0.6766, 0.1348], ["O", 0.156, 0.8887, 0.4046], ["O", 0.4679, 0.1145, 0.6925], ["O", 0.5357, 0.1281, 0.4669], ["Ti", 0.3242, 0.4695, 0.4908], ["Ti", 0.3094, 0.0921, 0.6492], ["O", 0.2555, 0.944, 0.631], ["Zr", 0.2482, 0.5251, 0.2017], ["O", 0.0685, 0.1244, 0.3394], ["O", 0.9731, 0.4735, 0.8935], ["O", 0.0991, 0.5763, 0.275], ["Zr", 0.3971, 0.3053, 0.0975], ["Ti", 0.5865, 0.8184, 0.6746], ["O", 0.3035, 0.8154, 0.9348], ["Ti", 0.9058, 0.1846, 0.609], ["Ti", 0.9261, 0.4557, 0.7442], ["Zr", 0.0026, 0.9482, 0.0172], ["Zr", 0.6076, 0.1045, 0.1477], ["O", 0.7497, 0.1446, 0.5447], ["Ti", 0.1775, 0.5844, 0.6983], ["O", 0.4359, 0.3618, 0.4316], ["O", 0.2427, 0.396, 0.0732], ["Zr", 0.8211, 0.1881, 0.8791], ["Zr", 0.8862, 0.1932, 0.1391], ["Ti", 0.1224, 0.4175, 0.9515], ["Ti", 0.15, 0.8469, 0.564], ["O", 0.8589, 0.9687, 0.4176], ["O", 0.4208, 0.4482, 0.1984], ["O", 0.9061, 0.8816, 0.8834], ["O", 0.7953, 0.5138, 0.6785], ["O", 0.6537, 0.4458, 0.1966], ["O", 0.5492, 0.0188, 0.0007], ["O", 0.3883, 0.8122, 0.3407], ["O", 0.5886, 0.328, 0.6228], ["O", 0.9761, 0.7893, 0.2525], ["O", 0.0777, 0.782, 0.045], ["O", 0.5215, 0.7544, 0.0331], ["O", 0.2109, 0.4608, 0.8272], ["O", 0.3912, 0.3016, 0.8889], ["O", 0.5455, 0.5881, 0.4905], ["Zr", 0.9992, 0.9473, 0.3181], ["O", 0.1188, 0.2653, 0.9214], ["O", 0.3381, 0.5665, 0.3703], ["O", 0.2875, 0.1619, 0.0736], ["O", 0.9223, 0.0147, 0.1681], ["O", 0.6231, 0.9715, 0.2591], ["O", 0.2878, 0.181, 0.5137], ["O", 0.9437, 0.1142, 0.9681], ["O", 0.1388, 0.0078, 0.9298], ["O", 0.5479, 0.6691, 0.2792], ["O", 0.6821, 0.5654, 0.9617], ["O", 0.6617, 0.1647, 0.7894], ["O", 0.6918, 0.4173, 0.4299], ["O", 0.7464, 0.1715, 0.2883], ["O", 0.2488, 0.2686, 0.2999], ["Ti", 0.1767, 0.1544, 0.2053], ["Ti", 0.0174, 0.6613, 0.1684], ["O", 0.8819, 0.5937, 0.1333], ["O", 0.1279, 0.5703, 0.0523], ["O", 0.5494, 0.2462, 0.0275], ["O", 0.147, 0.6802, 0.822], ["Ti", 0.6047, 0.1795, 0.6205], ["O", 0.63, 0.6725, 0.7098], ["Ti", 0.2823, 0.9249, 0.2752], ["Ti", 0.4472, 0.752, 0.1762], ["Zr", 0.121, 0.2466, 0.453], ["Ti", 0.3811, 0.4488, 0.8145], ["O", 0.1914, 0.695, 0.5827], ["O", 0.3306, 0.5081, 0.6549], ["O", 0.3939, 0.5691, 0.9168], ["O", 0.4483, 0.7783, 0.5898], ["Ti", 0.2197, 0.1369, 0.9136], ["O", 0.3869, 0.9026, 0.1379], ["O", 0.3673, 0.037, 0.8842], ["Zr", 0.5068, 0.1505, 0.8813], ["Zr", 0.774, 0.4736, 0.0792], ["O", 0.0443, 0.5091, 0.657]]}, "structure_after_r2scan": {"lattice_angstrom": [[11.446, 0.145, -0.161], [0.145, 11.616, -0.001], [-0.161, -0.001, 11.134]], "sites_fractional": [["Ti", 0.4863, 0.7343, 0.455], ["O", 0.7318, 0.9017, 0.6634], ["O", 0.7482, 0.1231, 0.0372], ["Ti", 0.4088, 0.191, 0.3911], ["O", 0.1526, 0.9782, 0.1818], ["O", 0.8948, 0.3744, 0.2225], ["O", 0.8747, 0.2947, 0.7296], ["O", 0.0108, 0.8712, 0.6349], ["O", 0.6142, 0.8253, 0.484], ["O", 0.0689, 0.2319, 0.1482], ["O", 0.5277, 0.4895, 0.7711], ["O", 0.9106, 0.2913, 0.461], ["O", 0.3283, 0.0506, 0.3274], ["O", 0.1779, 0.4065, 0.4493], ["Zr", 0.5494, 0.6457, 0.8852], ["Ti", 0.8846, 0.9193, 0.7273], ["Zr", 0.5451, 0.491, 0.3309], ["O", 0.532, 0.8402, 0.8279], ["Ti", 0.7899, 0.3466, 0.3371], ["Zr", 0.6949, 0.979, 0.4478], ["O", 0.0424, 0.1601, 0.5904], ["Ti", 0.4352, 0.902, 0.9613], ["Ti", 0.2136, 0.7002, 0.9542], ["O", 0.4912, 0.201, 0.2519], ["O", 0.8826, 0.0757, 0.731], ["O", 0.8246, 0.3218, 0.9946], ["O", 0.2162, 0.1633, 0.7493], ["Zr", 0.6375, 0.4949, 0.6244], ["O", 0.3213, 0.6714, 0.1275], ["O", 0.15, 0.8807, 0.4024], ["O", 0.4547, 0.1395, 0.7006], ["O", 0.5264, 0.1105, 0.4831], ["Ti", 0.3205, 0.4549, 0.4841], ["Ti", 0.3046, 0.0937, 0.6486], ["O", 0.2579, 0.945, 0.6254], ["Zr", 0.249, 0.533, 0.2004], ["O", 0.0808, 0.1174, 0.3478], ["O", 0.9702, 0.4691, 0.9004], ["O", 0.108, 0.6169, 0.265], ["Zr", 0.3907, 0.2967, 0.1162], ["Ti", 0.5902, 0.8142, 0.677], ["O", 0.3139, 0.813, 0.9207], ["Ti", 0.8904, 0.1936, 0.6], ["Ti", 0.9255, 0.4488, 0.7461], ["Zr", 0.0019, 0.9459, 0.0293], ["Zr", 0.6233, 0.1087, 0.1557], ["O", 0.7414, 0.1314, 0.5489], ["Ti", 0.1695, 0.576, 0.6862], ["O", 0.4385, 0.3533, 0.4355], ["O", 0.2366, 0.3947, 0.0858], ["Zr", 0.819, 0.1799, 0.8764], ["Zr", 0.8942, 0.2067, 0.1325], ["Ti", 0.1239, 0.4151, 0.9541], ["Ti", 0.1526, 0.8439, 0.5673], ["O", 0.863, 0.9558, 0.4258], ["O", 0.43, 0.4475, 0.1939], ["O", 0.9006, 0.8903, 0.8844], ["O", 0.796, 0.519, 0.6927], ["O", 0.6824, 0.4446, 0.2207], ["O", 0.5452, 0.0194, 0.0142], ["O", 0.3817, 0.8028, 0.3439], ["O", 0.6046, 0.3237, 0.6341], ["O", 0.9726, 0.8246, 0.1953], ["O", 0.0967, 0.7853, 0.0221], ["O", 0.5249, 0.7561, 0.0367], ["O", 0.2083, 0.4592, 0.8278], ["O", 0.3925, 0.3099, 0.8962], ["O", 0.5293, 0.5783, 0.5024], ["Zr", 0.9974, 0.9518, 0.3183], ["O", 0.1195, 0.2664, 0.9219], ["O", 0.3409, 0.5598, 0.3698], ["O", 0.286, 0.1553, 0.0694], ["O", 0.9239, 0.0366, 0.1767], ["O", 0.6421, 0.9864, 0.2823], ["O", 0.2776, 0.1861, 0.5138], ["O", 0.9505, 0.1175, 0.9703], ["O", 0.1348, 0.002, 0.9322], ["O", 0.5459, 0.6616, 0.2861], ["O", 0.6698, 0.5588, 0.9734], ["O", 0.654, 0.1488, 0.7968], ["O", 0.6897, 0.4295, 0.4457], ["O", 0.7538, 0.2099, 0.2652], ["O", 0.2751, 0.2591, 0.2826], ["Ti", 0.1857, 0.1473, 0.206], ["Ti", 0.0249, 0.6782, 0.1409], ["O", 0.8917, 0.6035, 0.1138], ["O", 0.135, 0.5759, 0.043], ["O", 0.5448, 0.2425, 0.0423], ["O", 0.1481, 0.6768, 0.807], ["Ti", 0.5996, 0.1766, 0.6292], ["O", 0.6335, 0.6714, 0.7173], ["Ti", 0.2804, 0.9195, 0.2762], ["Ti", 0.4488, 0.749, 0.1779], ["Zr", 0.1037, 0.2478, 0.456], ["Ti", 0.3775, 0.45, 0.8173], ["O", 0.1856, 0.6896, 0.5736], ["O", 0.3181, 0.4948, 0.649], ["O", 0.384, 0.5804, 0.9111], ["O", 0.4448, 0.7765, 0.6026], ["Ti", 0.2101, 0.1281, 0.9126], ["O", 0.3833, 0.8974, 0.1395], ["O", 0.3656, 0.0369, 0.8822], ["Zr", 0.5011, 0.152, 0.8906], ["Zr", 0.7876, 0.4762, 0.0787], ["O", 0.0389, 0.4955, 0.6491]]}, "run_times": ["r²SCAN and HSE06 on the channel's crystal in our DFT code (8 atoms): 9 s on 16 vCPUs (AMD EPYC).", "melt, quench and vibrations of the glass with PET-MAD, 6 runs (105 atoms): 2,243 to 2,755 s each on 4 vCPUs (AMD EPYC).", "r²SCAN relaxation of the glass in our DFT code, 6 runs (105 atoms): 144 to 437 s each on 16 vCPUs (AMD EPYC, Intel Xeon).", "levels of the glass in our DFT code, once with HSE06 and twice with dielectric-dependent PBE0, 6 runs (105 atoms): 324 to 544 s each on 16 vCPUs (AMD EPYC, Intel Xeon).", "melt and quench of the insulator on the channel with PET-MAD, 10 runs (231 atoms): 785 to 1,268 s each on 16 vCPUs (AMD EPYC, Intel Xeon).", "r²SCAN relaxation of the stack in our DFT code, 10 runs (231 atoms): 111 to 194 s each on 16 vCPUs (AMD EPYC, Intel Xeon)."]}